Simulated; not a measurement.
{"material": "amorphous Si₇₀C₁₇B₁₃ at 2.531 g/cm³", "nominal_atomic_percent": {"B": 13.0, "C": 17.0, "Si": 70.0}, "how_its_cells_were_made": "Learned potentials (NEPs) cooled 6 melts of about 100 atoms (starting temperature 3000 to 3400 K) at 6.6 to 450 K/ps, at the stated density. Of several coolings of each, the amorphous one of lowest energy was annealed by the learned potential PET-MAD. The amorphous ones were 4 from NEP89 and 2 from the NEP fitted to PBEsol. VASP, in r²SCAN+rVV10 without spin, then relaxed each glass's atoms at 0 K. Springs hindered gas molecules from forming while it was hot. The density is an input. So fast a quench leaves far more dangling bonds than a real film has, and the composition may really crystallise or unmix.", "cell": "Number 5 of 6. One cell's values scatter about the glass's.", "atoms_in_the_cell": {"B": 12, "C": 17, "Si": 69}, "structure": {"method": "A learned potential's quench, last relaxed in r²SCAN+rVV10 by our DFT code.", "cubic_cell_side_angstrom": 11.423, "positions_angstrom": {"B": [[5.84, 3.16, 5.55], [10.97, 7.4, 6.73], [5.96, 5.46, 10.97], [1.41, 9.48, 9.71], [8.42, 7.49, 9.45], [4.21, 3.5, 5.83], [3.42, 5.07, 6.04], [8.55, 3.82, 3.46], [7.57, 6.42, 5.49], [3.15, 2.3, 6.66], [5.69, 8.97, 3.73], [0.45, 4.33, 4.87]], "C": [[1.65, 10.7, 8.77], [9.41, 2.99, 8.68], [2.06, 0.31, 0.17], [7.71, 0.4, 9.41], [11.26, 9.4, 2.77], [5.32, 6.34, 0.73], [10.65, 0.52, 10.4], [6.91, 0.26, 1.12], [8.46, 2.55, 11.41], [0.0, 9.46, 1.21], [7.57, 2.59, 2.94], [6.64, 8.72, 2.41], [9.94, 10.25, 7.73], [6.05, 9.34, 10.71], [9.9, 0.62, 1.98], [0.11, 1.48, 7.44], [8.65, 9.83, 0.31]], "Si": [[1.55, 9.93, 0.3], [9.13, 1.59, 9.96], [1.4, 8.35, 6.08], [0.66, 0.53, 5.9], [4.32, 7.27, 9.16], [6.82, 3.42, 11.04], [3.02, 11.38, 3.71], [10.06, 10.79, 5.74], [5.3, 1.25, 1.03], [7.76, 5.65, 10.07], [11.15, 2.07, 2.0], [0.17, 5.99, 8.06], [1.53, 5.0, 3.31], [3.59, 5.9, 3.96], [9.79, 10.6, 3.29], [4.25, 9.46, 10.27], [7.26, 10.74, 10.93], [2.79, 3.31, 2.12], [0.63, 1.5, 11.28], [3.28, 8.58, 1.02], [5.42, 5.45, 2.46], [8.39, 0.97, 6.01], [0.49, 2.31, 4.24], [5.1, 1.84, 6.92], [9.53, 7.04, 5.46], [10.03, 4.23, 2.1], [6.32, 9.47, 7.32], [3.68, 8.31, 3.39], [8.06, 7.41, 2.18], [6.75, 1.72, 4.47], [8.15, 10.92, 7.8], [7.71, 3.8, 8.51], [6.48, 1.74, 8.89], [6.02, 3.24, 2.03], [9.94, 2.4, 7.0], [10.6, 4.27, 9.44], [1.48, 4.66, 6.55], [5.72, 8.25, 0.85], [9.28, 4.31, 11.39], [5.28, 10.97, 4.3], [3.56, 6.57, 11.35], [4.63, 1.87, 10.21], [4.56, 10.92, 6.59], [7.74, 10.16, 2.0], [10.15, 7.82, 3.3], [11.34, 6.16, 2.15], [1.58, 2.6, 7.8], [2.71, 4.44, 11.41], [9.96, 3.79, 5.05], [1.24, 3.32, 10.01], [10.19, 10.8, 0.49], [2.77, 2.08, 4.66], [6.14, 7.97, 5.51], [8.26, 1.52, 1.57], [4.52, 4.26, 9.9], [1.52, 9.4, 3.88], [2.18, 10.43, 6.97], [6.54, 8.2, 9.26], [10.04, 8.37, 8.3], [8.86, 7.98, 11.38], [3.71, 7.16, 6.1], [6.79, 4.77, 6.52], [4.71, 5.37, 7.66], [11.26, 11.42, 8.64], [0.61, 7.7, 9.66], [7.53, 5.61, 3.61], [2.96, 0.09, 9.94], [11.14, 7.68, 0.39], [3.04, 0.98, 1.6]]}}, "density": {"method": "It's an input.", "g_per_cm3": 2.53}, "pressure": {"method": "The static pressure at that density, in r²SCAN+rVV10 by our DFT code.", "known_error": "It was within 1.5 GPa of VASP's in 19 films. It depends on the quench, and isn't a prediction of a deposited film's stress.", "gpa": -2.9}, "thermal_conductivity": {"method": "Calculated by the harmonic theory of Allen and Feldman, in r²SCAN+rVV10 without spin, by our plane-wave PAW DFT code. That relaxed the cell's atoms again at its volume, to 0.003 eV/Å, and found its force constants by perturbation theory, at 500 eV and the k-point (¼, ¼, ¼). They were interpolated to 4×4×4 wavevectors. The long-ranged forces of the Born charges are left out in this cell, and the levels there are smeared by 0.05 eV. A mode's diffusivity sums its couplings to the others by the heat flux, and we gave that sum's delta function a Gaussian's standard deviation of 1.3 meV, which is four spacings of the lower half of the modes. The modes have Bose–Einstein statistics, and the structure is frozen at every temperature. Anharmonicity, the long free paths of sound waves, any electrons' heat and a film's interfaces are left out.", "known_error": "It failed its check, and can read far too low. For 17 films of silicon nitride, silicon and carbon at room temperature, it gave a median 0.7 of the measured value, and 0.4 to 1.0 for eight in ten. It told them apart no better than one constant does. Hydrogenated silicon came out at a third of the measured value, and a bulk diamond-like carbon at under a tenth. Three carbon films read 0.8 to 1.5 at room temperature, and 0.4 to 0.9 at 100 K.", "cautions": ["Some of these results are doubtful; see the notes after them."], "at_300_k_w_per_m_k": 0.803, "along_x_y_and_z_at_300_k_w_per_m_k": [0.794, 0.809, 0.806], "by_temperature_w_per_m_k": {"100 K": 0.426, "150 K": 0.599, "200 K": 0.702, "250 K": 0.764, "300 K": 0.803, "400 K": 0.847, "500 K": 0.87, "600 K": 0.882}, "notes_on_the_results": {"cautions": ["In this cell, halving or doubling the Gaussian changes the value at 100 K by 14%.", "Its response to a field was very uneven, or off by over 10% by the program's estimate, so it was run again without the field."]}}, "run_times": ["r²SCAN+rVV10 relaxation, perturbation theory with a field and Allen–Feldman sums in our DFT code (98 atoms): 770 s on 16 vCPUs (AMD EPYC).", "r²SCAN+rVV10 relaxation, perturbation theory and Allen–Feldman sums in our DFT code (98 atoms): 556 s on 16 vCPUs (AMD EPYC)."]}